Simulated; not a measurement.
{"formula": "CsMn2SbCl8", "space_group": "R32", "property": "effective masses", "method": {"name": "r²SCAN+U+rVV10 without spin–orbit coupling or phonons, as the bare bands' conductivity masses, averaged over each edge's carriers at 300 K", "program": "The DFT code and BoltzTraP2 26.3.1"}, "notes": ["A carrier's mass is the harmonic mean over directions.", "The distance to the next band is the least at one k-point, among the states within 0.1 eV of the edge.", "Spin–orbit coupling on its heavy atoms can change the masses markedly.", "The moments are held in their order, which a real crystal may have lost at 300 K. Another order, even of nearly the same energy, can halve or double a heavy mass.", "These masses can depend strongly on the U, and with the same U two codes differed by a quarter in one of our tests. Real carriers in such a crystal may hop as small polarons, which are left out.", "Coordinates of k are in the reciprocal axes of the conventional cell.", "The remaining notes are on the crystal's structure and ground state.", "In our tests on five chlorides and bromides, the gap in r²SCAN with a U was up to 1.5 eV too narrow.", "With spin–orbit coupling a gap in r²SCAN+U+rVV10 is usually too narrow, so it needn't be nearer the real one than the gap without.", "r²SCAN+U+rVV10 can choose the wrong magnetic order, or give one to a crystal that really has none."], "caution": "Some of these results are doubtful; see the notes after them.", "structure": {"cell": {"a": 6.352, "c": 29.267}, "sites": [["Cs", "3a", 0, 0, 0], ["Mn", "6c", 0, 0, 0.2527], ["Sb", "3b", 0, 0, 0.5], ["Cl", "6c", 0, 0, 0.3307], ["Cl", "18f", 0.0238, 0.3362, 0.5586]], "relaxed_in": "r²SCAN+U+rVV10 (U = 1.7 eV on Mn)", "starting_structure": "a calculated one from the Alexandria database"}, "values": {"electron_mass_mₑ": 8.0, "electron_masses_by_direction_mₑ": {"in the ab plane": 6.2, "along c": 20}, "electron_density_of_states_mass_mₑ": 9.6, "effective_density_of_conduction_states_at_300_K_per_cm3": 7.5e+20, "conduction_bottom_at": "zone-boundary point k = (0, 0.5, 1)", "distance_to_the_next_conduction_band_of_its_spin_eV": 0.0, "hole_mass_mₑ": 9.1, "hole_masses_by_direction_mₑ": {"in the ab plane": 8.8, "along c": 9.9}, "hole_density_of_states_mass_mₑ": 11, "effective_density_of_valence_states_at_300_K_per_cm3": 8.7e+20, "valence_top_at": "near k = (0.1, 0.05, 0.08)", "distance_to_the_next_valence_band_of_its_spin_eV": 0.02}, "ground_state": {"method": "r²SCAN+U+rVV10", "program": "dft", "energy_above_hull_meV_per_atom": 134, "magnetic_order": "antiferromagnetic"}, "notes_on_the_results": {"notes": ["The remaining notes are on the crystal's structure and ground state.", "The crystal's relaxation moved far from the starting structure."], "on_the_method": {"known_error": "We have no test on magnets or on bands as narrow as its electrons' and holes', whose masses depend strongly on the functional and the U, and whose real carriers often hop as small polarons."}}, "run_times": {"this_property": ["r²SCAN+U+rVV10 single point with band energies, 6 runs (12 atoms, 108 k-points, spin-polarised): from 15 s (bands at 1 k-point) to 1.8 min (bands at 320 k-points) on 16 vCPUs (Intel Xeon), summing to 5.5 min.", "BoltzTraP2, band interpolation and Boltzmann transport (12 atoms, 12 bands, 274 irreducible k-points): 9 s on 4 vCPUs (Intel Xeon).", "Together these used 88 vCPU-minutes."]}}